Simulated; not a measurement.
{"formula": "Sr3Ag2Sn2", "space_group": "Pbcm", "property": "Bader charges", "method": {"name": "r²SCAN, with Bader's analysis of the density", "program": "our DFT code", "known_error": "In our tests on over 100 crystals, our DFT code's and VASP's mean charges of an element differed by 0.01 e in the median, and by about 0.3 e at most, in perchlorates, where our DFT code's match a calculation with all the electrons."}, "notes": ["Sites are numbered by element in the order of the structure's list, and are given only where an element's atoms differ by 0.05 e or more.", "A Bader charge is not an oxidation state: in a salt it's usually smaller, and in an alloy it also counts how the atoms share the space.", "Our own script averages the atoms' charges, and gives any maximum of the density on a bond between two like atoms of a non-metal or metalloid to those atoms.", "Electrons between the atoms, as in an electride, count as an atom's unless the density has a maximum there.", "The values leave out spin–orbit coupling."], "caution": "The crystal's structure or ground state is in some doubt; see the notes after the results.", "values": {"mean_charges_e": {"Sr": 1.34, "Ag": -0.69, "Sn": -1.31}, "charges_of_unlike_sites_e": {"Sn1": -1.09, "Sn2": -1.54}, "mean_basin_volumes_Å3": {"Sr": 21.9, "Ag": 29.0, "Sn": 42.8}}, "structure": {"cell": {"a": 6.177, "b": 9.069, "c": 14.947}, "sites": [["Sr", "4d", 0.1554, 0.2472, 0.25], ["Sr", "8e", 0.3647, 0.6085, 0.1041], ["Ag", "8e", 0.1133, 0.5394, 0.5884], ["Sn", "4c", 0.1687, 0.25, 0], ["Sn", "4d", 0.3378, 0.897, 0.25]], "relaxed_in": "r²SCAN", "starting_structure": "a calculated one from the Alexandria database"}, "ground_state": {"method": "r²SCAN", "program": "our DFT code", "energy_above_hull_meV_per_atom": 6, "magnetic_order": "none"}, "notes_on_the_results": {"notes": ["The remaining notes are on the crystal's structure and ground state.", "The ground state's bands, in r²SCAN, touch or overlap only slightly, and that functional can close a real gap."]}, "run_times": {"this_property": ["Our DFT code, r²SCAN single point with Bader charges (28 atoms, 120 k-points): 48 s on 16 vCPUs (Intel Xeon)."]}}